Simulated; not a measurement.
{"formula": "Ca3Pd2Au7", "space_group": "R-3m", "property": "orbital make-up of the electronic states", "method": {"name": "r²SCAN, with Löwdin's projections of the states", "program": "our DFT code", "known_error": "In our tests on 61 crystals, our DFT code and VASP agreed within 0.05 eV on a centre and 1 point on a share nine times in ten, but another choice of orbitals often changes a share by 10 to 60% of itself, and typically moves a centre by 0.1 eV, or by 0.3 for an early metal's d and 0.7 for a metal's p."}, "notes": ["Our DFT code projects the states on free atoms' orbitals, made orthogonal by Löwdin's method, and our own script averages over energy, so counts and shares are approximate.", "A shell's centre is the mean energy of the middle 80% of its filled states, over all its element's atoms, and its marks are the means around their 10% and 90% points. Its count includes its share of the bonds, so a formally empty shell has one too.", "Energies are from the Fermi level, and states are counted down to −12 eV. A shell may have gaps between its marks, so its centre is a mean and needn't be a level. Weight in a distant band can pull a mark far out, and the centre too.", "Densities of states are of both spins, and are converged to about 5%, except beside narrow peaks and in dips. Those at the Fermi level are averaged over about 0.1 eV, so beside a steep edge they take in its tail.", "The empty d shell of Ca is projected on for the shares, and not for the counts.", "The d shell of Ca is wide enough to take in part of the neighbours' states, so its weight at the Fermi level can be too high.", "These states are calculated without spin–orbit coupling, which would split Au 5d."], "caution": "Some of these results are doubtful; see the notes after them.", "values": {"filled_shells": {"Pd 4d": {"electrons_per_atom": 9.6, "centre_eV": -2.33, "lower_mark_eV": -4.7, "upper_mark_eV": -1.3}, "Au 5d": {"electrons_per_atom": 9.7, "centre_eV": -4.84, "lower_mark_eV": -6.4, "upper_mark_eV": -2.9}}, "states_at_the_fermi_level_per_eV_per_atom": 0.33, "mean_states_per_eV_per_atom_in_ranges_from_the_fermi_level": {"−1.5 to 0 eV": 0.48, "−0.3 to 0 eV": 0.35, "0 to 0.3 eV": 0.4, "0 to 1.5 eV": 0.45}, "shares_at_the_fermi_level_percent": {"Ca 3d": 20, "Au 5d": 16, "Pd 4d": 10, "the rest": 54}, "states_at_the_fermi_level_per_eV_per_atom_of_its_element": {"Ca 3d": 0.27, "Pd 4d": 0.21, "Au 5d": 0.089}}, "structure": {"cell": {"a": 5.539, "c": 27.481}, "sites": [["Ca", "3a", 0, 0, 0], ["Ca", "6c", 0, 0, 0.1395], ["Pd", "6c", 0, 0, 0.333], ["Au", "3b", 0, 0, 0.5], ["Au", "18h", 0.165, 0.835, 0.2503]], "relaxed_in": "r²SCAN", "starting_structure": "a calculated one from the Alexandria database"}, "ground_state": {"method": "r²SCAN", "program": "our DFT code", "energy_above_hull_meV_per_atom": 42, "magnetic_order": "none"}, "notes_on_the_results": {"notes": ["Within 1.5 eV of the Fermi level the density of states, per eV and atom and averaged over about 0.1 eV, is highest (1.15) at −1.35 eV. It stays above half of that from −2.88 to −1.18 eV, which reaches beyond those 1.5 eV. Within 1.5 eV of the Fermi level it is lowest (0.25) at −0.55 eV.", "The rest of the states lies in shells that aren't named, such as most elements' outer s, or in no orbital, as between the atoms. At the Fermi level it is so large that the named shells are a poor description. Most metals' empty p shells aren't projected on, so their neighbours' counts and shares take in part of that weight."]}, "run_times": {"this_property": ["Our DFT code, r²SCAN single point with density of states, 2 runs (12 atoms, 8×8×8 k-mesh, 14×14×14 k-mesh for the density of states): 77 to 87 s each on 16 vCPUs (Intel Xeon).", "Of these, the runs added for the analysis of the shells (methods run: r²SCAN) used 23 vCPU-minutes.", "Of these, the runs added for the analysis of the Fermi level (methods run: r²SCAN) used 21 vCPU-minutes.", "A calculation may also rest on runs that weren't added for it."]}}